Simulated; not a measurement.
{"formula": "Tl3CeBi2Se6", "space_group": "C2/m", "property": "magnetic ordering temperature, exchange couplings and magnons", "method": {"name": "r²SCAN+rVV10 fit to collinear orders' energies, with a classical Monte Carlo", "program": "The DFT code and UppASD 6.0.2", "known_error": "Our tests had too few crystals with such spins to give its error."}, "notes": ["These values belong to the calculated collinear order, which may well not be the real one, and another order would have others.", "The couplings are from the energies of collinear orders, with the relaxed crystal held. 10 runs were made, in cells of up to 24 atoms. The k-meshes have 30 to 32 points.", "The Curie–Weiss temperature is much rougher than an ordering temperature, and can have the wrong sign where couplings compete.", "With the same couplings, quantum spins S would have mean-field and Curie–Weiss temperatures (S + 1)/S times as large as these classical ones.", "The remaining notes are on the crystal's structure and ground state.", "r²SCAN leaves the 4f electron of trivalent Ce at the Fermi level, which can make an insulator a metal. A partly filled 4f shell has several states in r²SCAN, and a calculation can end in one that is up to 0.1 eV per atom above the lowest.", "Beside the open 4f shell of trivalent Ce, Eu or Yb, the gap in r²SCAN+rVV10 usually opens at the 4f levels, and was 4 to 8 times too narrow in our tests on five oxides.", "With spin–orbit coupling a gap in r²SCAN+rVV10 is usually too narrow, so it needn't be nearer the real one than the gap without.", "r²SCAN+rVV10 can choose the wrong magnetic order, or give one to a crystal that really has none."], "caution": "Some of these results are doubtful; see the notes after them.", "values": {"curie_temperature_K": null}, "structure": {"cell": {"a": 7.411, "b": 12.83, "c": 7.966, "beta": 108.08}, "sites": [["Tl", "2a", 0, 0, 0], ["Tl", "4g", 0, 0.3346, 0], ["Ce", "2d", 0, 0.5, 0.5], ["Bi", "4h", 0, 0.1664, 0.5], ["Se", "4i", 0.2351, 0, 0.7146], ["Se", "8j", 0.2408, 0.3319, 0.7175]], "relaxed_in": "r²SCAN+rVV10", "starting_structure": "a calculated one from the Alexandria database"}, "ground_state": {"method": "r²SCAN+rVV10", "program": "dft", "energy_above_hull_meV_per_atom": 2, "magnetic_order": "ferromagnetic", "kind_of_order_is_decided_in_this_method": false}, "notes_on_the_results": {"notes": ["Those differ slightly, which adds to the error of any difference between the runs, and can by itself fail a check.", "Because of the f moments of Ce, none of the figures below is given as a value.", "They are fitted to E = −Σ J e·e over pairs of unit vectors, so a positive J favours parallel spins. There are 4 couplings, out to 9.0 Å, which take in those of longer bonds. Of the couplings, 1 is too small to tell from none, and taken as none. The fit misses the energies by 0.00 meV per spin, where those energies span 0.16 meV per spin. The spins are Ce 1.0 μB, by the orders' net moments. Spin–orbit coupling is left out, and the functional describes the f moments of Ce badly, so what follows may be far from the truth. One of the orders lies 0.08 meV per spin below the calculated order.", "The chief couplings in meV, each with the first atom's number of such neighbours: Ce–Ce +0.02 (6 at 7.41 Å), −0.04 (2 at 9.04 Å).", "All of one atom's couplings add up to: Ce +0.03 meV.", "Cooled in UppASD, the model ends in another collinear order, 0.08 meV per spin below this order. That gain is 86.0% of the cooled state's energy. In that state the Ce–Ce pairs at 9.04 Å that are parallel in this order have a mean cosine of −1.00.", "In a classical Monte Carlo (UppASD) the cooled state orders at 0.54 K, against 0.72 K in mean field. That state isn't the collinear order that was calculated. The order's stiffness depends on distant couplings, which stand in for all longer ones, so the Monte Carlo's figure is rough. The Curie–Weiss temperature is +0.10 K for these classical spins.", "The remaining notes are on the crystal's structure and ground state.", "The magnetic order is undecided, since the lowest states are too close to rank with confidence. The spins lie 7.4 Å or more apart and hardly couple, so they would be paramagnetic at all but the lowest temperatures."]}, "run_times": {"this_property": ["r²SCAN+rVV10 single point, 6 runs (24 atoms, spin-polarised): from 81 s (30 k-points) to 2.5 min (32 k-points) on 16 vCPUs (Intel Xeon), summing to 12 min.", "r²SCAN+rVV10 single point, 4 runs (24 atoms, 32 k-points, spin-polarised): 34 to 46 s each on 16 vCPUs (Intel Xeon), summing to 2.8 min.", "UppASD, classical Heisenberg Monte Carlo temperature scan with the model's ground state (1 spin and 4 couplings per cell, supercells of some thousands of spins): 18 s on 16 vCPUs (Intel Xeon).", "Together these used 4.0 vCPU-hours."]}}